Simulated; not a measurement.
{"formula": "Zr6AgBi2", "space_group": "P-62m", "property": "relaxed structure and formation energy", "method": {"name": "r²SCAN", "program": "dft", "known_error": "On compounds other than oxides and halides in our tests, it missed measured formation enthalpies by 0.06 eV per atom and volumes by 1.6% on average. Its competing phases and elements may have used any of our builds. Put on one zero, their energies agreed within 0.13 meV per atom in nine of ten, but about one magnetic run in fifty ended in another state."}, "notes": ["A learned potential took the relaxation's first steps, and DFT finished it. No distortion of lower symmetry was looked for, except any that an order of spins or orbitals brings, so the crystal may be unstable against one.", "The values with spin–orbit coupling rest on a further run, with no atom moved. All the others leave it out. In our tests on four compounds of Pb, formation energies lay 0.12 eV per atom below measured enthalpies on average without the coupling, and 0.03 below with it.", "The hull is built from a list of measured and predicted phases of these elements, in the same method. Most of those were relaxed by a learned potential and then loosely by DFT, which in a few left the potential's cell as it was.", "In our tests the cohesive energies of 22 transition metals missed by 0.4 eV per atom on average, and a compound carries its elements' errors in proportion.", "Without spin–orbit coupling, which lowers free atoms of Tl, Pb, Bi and Po, the cohesive energy is too high.", "The states at the Fermi level are averaged over about 0.1 eV.", "A label such as Zr1 counts that element's sites, in the structure's order.", "The formation energy is relative to ω-Zr (lower in r²SCAN than its usual form), fcc Ag and rhombohedral Bi.", "Our list of phases has no other structure of this formula, so none was compared."], "structure": {"cell": {"a": 7.911, "c": 3.843}, "sites": [["Zr", "3f", 0.4019, 0, 0], ["Zr", "3g", 0.7507, 0, 0.5], ["Ag", "1a", 0, 0, 0], ["Bi", "2d", "1/3", "2/3", 0.5]], "relaxed_in": "r²SCAN", "before_relaxation": {"source": "a calculated one from the Alexandria database", "space_group": "P-62m", "cell": {"a": 7.965, "c": 3.826}, "sites": [["Zr", "3f", 0.4005, 0, 0], ["Zr", "3g", 0.7481, 0, 0.5], ["Ag", "1a", 0, 0, 0], ["Bi", "2d", "1/3", "2/3", 0.5]]}}, "values": {"formation_energy_eV_per_atom": -0.287, "energy_above_hull_meV_per_atom": 23, "cohesive_energy_eV_per_atom": 4.91, "band_gap_eV": 0.0, "states_at_fermi_level_per_eV_per_atom": 0.76, "unenhanced_sommerfeld_coefficient_mJ_per_K2_per_mol_of_atoms": 1.79, "density_g_per_cm3": 8.56, "volume_Å3_per_atom": 23.14, "magnetic_order": "none", "formation_energy_with_spin_orbit_eV_per_atom": -0.266, "band_gap_with_spin_orbit_eV": 0.0, "states_at_fermi_level_with_spin_orbit_per_eV_per_atom": 0.76, "dimensions_of_bonding": 3, "is_polar": false, "nearest_neighbours_Å": {"Zr–Ag": 2.75, "Zr–Bi": 3.02}, "neighbours": {"Zr1": "4 Bi at 3.08 Å, 1 Ag at 3.18 Å and 6 Zr (2 at 3.36 and 4 at 3.38 Å)", "Zr2": "2 Ag at 2.75 Å, 2 Bi at 3.02 Å and 8 Zr (2 at 3.36, 4 at 3.38 and 2 at 3.42 Å)", "Ag": "9 Zr (6 at 2.75 and 3 at 3.18 Å)", "Bi": "9 Zr (3 at 3.02 and 6 at 3.08 Å)"}, "shortest_distances_of_other_pairs_Å": {"Ag–Ag": 3.84, "Bi–Bi": 3.84}, "lowest_mixture_of_other_formulas": [{"formula": "Zr2Bi", "space_group": "I4/mmm", "share_of_atoms": 0.667, "formation_energy_eV_per_atom": -0.416, "structure_is_by_analogy": true}, {"formula": "Zr2Ag", "space_group": "I4/mmm", "share_of_atoms": 0.333, "formation_energy_eV_per_atom": -0.097, "structure_is_from": "the Materials Project"}], "energy_above_that_mixture_meV_per_atom": 23}, "notes_on_the_results": {"notes": ["The relaxed crystal is itself among the listed phases, one built by analogy with a form of Zr₆CuBi₂.", "No lower state came from starting with parallel or opposed spins."]}, "run_times": {"relaxation_and_ground_state": ["The learned potential PET-MAD, first guess at the structure, which DFT may not use (9 atoms): 12 s on 4 vCPUs (AMD EPYC).", "r²SCAN single point, 14 runs (9 atoms): from 9 s (225 k-points, light settings) to 39 s (225 k-points, spin-polarised, light settings) on 4 vCPUs (AMD EPYC), summing to 5.1 min.", "r²SCAN single point, 4 runs (18 atoms, spin-polarised, light settings): from 18 s (5×5×5 k-mesh) to 36 s (162 k-points) on 16 vCPUs (AMD EPYC), summing to 1.9 min.", "r²SCAN relaxation (9 atoms, 250 k-points, 5 steps): 28 s on 4 vCPUs (AMD EPYC).", "r²SCAN single point with band energies (9 atoms, 250 k-points, bands at 128 k-points): 15 s on 16 vCPUs (AMD EPYC).", "r²SCAN single point with density of states (9 atoms, 128 k-points, 1,024-point k-mesh for the density of states): 23 s on 4 vCPUs (AMD EPYC).", "r²SCAN+SOC single point with density of states (9 atoms, 128 k-points, 1,024-point k-mesh for the density of states): 20 s on 16 vCPUs (AMD EPYC).", "Together these used 65 vCPU-minutes."]}}